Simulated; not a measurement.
{"material": "amorphous Si₈₉Ti₁₁ oxide", "nominal_atomic_percent": {"O": 66.67, "Si": 29.67, "Ti": 3.67}, "how_its_cells_were_made": "The learned potential PET-MAD-S 1.6 cooled 6 melts of about 100 atoms (starting temperature 4400 to 4500 K) at 96 to 99 K/ps, with its pressure corrected to DFT's, to 45% of their starting temperature, and then to 300 K in a few ps. VASP, in r²SCAN+rVV10 without spin, then relaxed each glass's atoms and volume at 0 K. Springs kept the hot anions from pairing. So fast a quench leaves more disorder than a real glass has, and the composition may really crystallise or unmix.", "cells": 6, "density": {"method": "The volume that VASP's r²SCAN+rVV10 gave after the learned potential's quench.", "known_error": "It was 4% from the measured density (root mean square) in 45 oxide glasses and dense films.", "g_per_cm3": 2.39}, "thermal_conductivity": {"method": "Calculated by the harmonic theory of Allen and Feldman, in r²SCAN+rVV10 without spin, by our plane-wave PAW DFT code. That relaxed each cell's atoms again at its volume, to 0.003 eV/Å, and found its force constants by perturbation theory, at 500 eV and Γ. They were interpolated to 4×4×4 wavevectors, with the long-ranged forces of the Born charges. A mode's diffusivity sums its couplings to the others by the heat flux, and we gave that sum's delta function a Gaussian's standard deviation of 1.4 to 1.5 meV, which is four spacings of the lower half of the modes. The modes have Bose–Einstein statistics, and the structure is frozen at every temperature. Anharmonicity, the long free paths of sound waves, any electrons' heat and a film's interfaces are left out.", "known_error": "It usually reads low, and it failed its check on films. For about 55 bulk oxide glasses at room temperature, it gave a median 0.8 of the measured value, and 0.65 to 1.1 for eight in ten. About a quarter of those were measured as diffusivities, which we multiplied by our own heat capacities. For 19 oxide and nitride films the median was 0.8 too, but that range was 0.5 to 1.6, and it predicted the changes between one laboratory's films no better than assuming none. In–Zn and In–Ga–Zn oxides read 0.45 to 0.75, and no oxide of Hf or Zr could be checked. Other temperatures are nearly unchecked, and the cold values can be much lower still, as Si₃N₄'s was at 100 K.", "numerical_tests": "In tests on three to fourteen oxide cells each, other k-points, a higher cutoff or HSE06 moved the value at 300 K by under 2%. Twice the atoms moved Al₂O₃'s by 2%, and SiO₂'s by −1 ± 8%. VASP's force constants, with our own sum, agreed within 3% in two cells.", "cautions": ["Some of these results are doubtful; see the notes after them."], "at_300_k_w_per_m_k": 0.904, "its_standard_error_over_the_cells": 0.02, "by_cell_at_300_k_w_per_m_k": {"1": 0.957, "2": 0.876, "3": 0.802, "4": 0.956, "5": 0.901, "6": 0.933}, "thermal_diffusivity_at_300_k_mm2_per_s": 0.525, "by_temperature_w_per_m_k": {"100 K": 0.462, "150 K": 0.634, "200 K": 0.753, "250 K": 0.839, "300 K": 0.904, "400 K": 0.995, "500 K": 1.05, "600 K": 1.09}, "notes_on_the_results": {"cautions": ["In cell 5, some interpolated modes away from Γ are imaginary, and are left out."]}}, "minimum_thermal_conductivity": {"method": "Cahill and Pohl's formula, for comparison, with the speeds of sound from Voigt's averages of VASP's r²SCAN+rVV10 elastic constants. For those a learned potential proposed how the ions follow a strain.", "known_error": "For about 75 oxides and nitrides, the value at 300 K was a median 1.0 times the measured one, and 0.7 to 1.6 for eight in ten. Such cells' Young's moduli average about a fifth under the measured ones, so the speeds are probably a tenth low.", "longitudinal_and_transverse_speeds_km_per_s": [5.54, 3.3], "at_300_k_w_per_m_k": 1.0, "at_high_temperature_w_per_m_k": 1.1}, "thermodynamics": {"method": "Our harmonic sums over the same r²SCAN+rVV10 modes of our DFT code, at constant volume.", "known_error": "They weren't checked against measurements. They leave out anharmonicity, expansion, the glass transition and the configurational entropy.", "heat_capacity_j_per_g_k": {"100 K": 0.261, "150 K": 0.407, "200 K": 0.53, "250 K": 0.635, "300 K": 0.722, "400 K": 0.856, "500 K": 0.947, "600 K": 1.01}, "vibrational_entropy_at_300_k_j_per_k_and_mole_of_atoms": 14.5, "zero_point_energy_mev_per_atom": 102.0}, "vibrations": {"method": "Our sums over the same harmonic r²SCAN+rVV10 modes and Allen–Feldman diffusivities of our DFT code, with the cells pooled. A participation ratio is 1 where all atoms share a mode's energy equally.", "known_error": "They weren't checked against measurements. In four cells of various glasses, VASP's wavenumbers agreed within about 5 cm⁻¹ (root mean square). So small a cell describes the lowest band poorly, and overstates a localised mode's participation ratio.", "columns": ["per cent of the modes", "their mean diffusivity in mm²/s", "per cent of the conductivity at 300 K", "their mean participation ratio at Γ", "per cent of the infrared intensity at Γ, by the Born charges of every cell"], "by_wavenumber_per_cm": {"0 to 100": [6.5, 0.948, 19.5, 0.48, 0.0], "100 to 200": [11.5, 0.8, 27.9, 0.5, 0.2], "200 to 300": [12.1, 0.585, 20.0, 0.48, 1.0], "300 to 400": [13.4, 0.433, 14.6, 0.48, 4.4], "400 to 500": [11.3, 0.319, 7.9, 0.45, 9.8], "500 to 600": [5.3, 0.273, 2.6, 0.37, 2.8], "600 to 700": [5.5, 0.299, 2.4, 0.34, 3.9], "700 to 800": [6.6, 0.26, 2.0, 0.29, 6.0], "800 to 900": [7.0, 0.172, 1.2, 0.22, 11.1], "900 to 1000": [4.7, 0.133, 0.4, 0.12, 18.9], "1000 to 1100": [7.6, 0.174, 0.7, 0.21, 29.0], "1100 to 1200": [6.5, 0.261, 0.7, 0.2, 10.4], "1200 to 1300": [2.2, 0.21, 0.1, 0.08, 2.6]}}, "dielectric_response": {"method": "Perturbation theory in r²SCAN+rVV10 by our DFT code, on a shifted 2×2×2 mesh, with the ions' part from the harmonic modes at Γ. One soft mode can dominate that part in a cell, so these are medians over every cell.", "known_error": "These weren't themselves checked against measurements. In 356 oxide cells both constants were a median 2% above those of a method in VASP, whose static constant erred by about 25% against measured oxides. That one was 1.6 to 1.8 times too high for five of nine films with much La or Zr, and only 0.4 to 0.6 of the four highest measured constants, those of Nb₂O₅, SrTa₂O₆, LaLuO₃ and a bismuth borate.", "electronic_dielectric_constant": 2.36, "static_dielectric_constant": 4.47, "mean_born_charges_e": {"O": -1.68, "Si": 3.32, "Ti": 3.71}}, "run_times": ["r²SCAN+rVV10 relaxation, perturbation theory with a field and Allen–Feldman sums in our DFT code, 6 runs (99 to 102 atoms): 404 to 484 s each on 16 vCPUs (AMD EPYC)."]}